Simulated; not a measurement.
{"formula": "InTaO4", "space_group": "P2/c", "property": "point defect", "of": {"defect": "N on O's site", "site": ["O", "4g", 0.2856, 0.397, 0.0633]}, "method": {"name": "r²SCAN supercell at one k-point, searched from several starting structures in PBEsol, relaxed in VASP, given its energies by single points in our DFT code, corrected for its size, and set against HSE06's band edges", "program": "VASP 6.6.1 for the supercells' structures, with our DFT code for their energies, our DFT code for the band edges and the permittivity, our DFT code for the search for higher spins, and pydefect 0.10.1 for the correction", "known_error": "Twenty-four acceptors' levels were 0.26 eV from measured ones on average, and mostly too deep; formation energies were 0.5 eV off for Schottky and Frenkel pairs, nearly all in halides, and a like calculation of neutral oxygen vacancies was 0.8 eV off. All those tests but the oxygen vacancies' had VASP's energies for the supercells, and not our DFT code's. For those energies the cells weren't relaxed again in our DFT code, which would usually change the energies only slightly. A capture's relaxation and emission peak are more sensitive to that."}, "notes": ["The remaining notes are on the crystal's structure and ground state.", "In a wide-gap oxide of Ti, V, Nb, Ta, Mo or W, the gap in r²SCAN is typically 0 to 15% below the measured edge of absorption, by our tests."], "caution": "Some of these results are doubtful; see the notes after them.", "structure": {"cell": {"a": 4.842, "b": 5.799, "c": 5.168, "beta": 91.31}, "sites": [["In", "2e", 0, 0.1771, 0.25], ["Ta", "2f", 0.5, 0.6732, 0.25], ["O", "4g", 0.2404, 0.1202, 0.5993], ["O", "4g", 0.2856, 0.397, 0.0633]], "relaxed_in": "r²SCAN", "starting_structure": "a measured one from the Crystallography Open Database"}, "values": {"host_band_gap_eV": 5.3, "stable_charges": null, "transition_levels": [{"charges": "+3/+2", "above_valence_band_eV": null, "below_conduction_band_eV": null}, {"charges": "+2/+1", "above_valence_band_eV": null, "below_conduction_band_eV": null}, {"charges": "+1/0", "above_valence_band_eV": null, "below_conduction_band_eV": null}, {"charges": "0/-1", "above_valence_band_eV": 2.25, "below_conduction_band_eV": 3.05}], "formation_energy_with_fermi_level_at_valence_band_top_eV": {"+3": null, "+2": null, "+1": null, "0": 2.72, "-1": 4.96}, "formation_energy_with_fermi_level_in_mid_gap_eV": 2.31, "growth_for_these_energies": {"favours_the_defect": "most", "chemical_potentials_from_elements_at_0_K_eV": {"N": -1.03, "O": -3.32}, "in_equilibrium_with": ["elemental In", "N₂ gas at 1000 K and 1 bar", "solid Ta₂O₅ (structure by analogy)"]}, "unpaired_electrons": {"+3": null, "+2": null, "+1": 0, "0": 1, "-1": 0}, "capture_of_a_carrier": {"charge_before": 0, "captures": "electron", "zero_phonon_line_eV": 3.05, "relaxation_energy_eV": null, "mean_phonon_energy_meV": null, "huang_rhys_factor": null, "classical_barrier_to_nonradiative_capture_eV": null, "emission_peak_if_radiative_eV": null, "emission_width_at_300_K_eV": null}}, "ground_state": {"method": "r²SCAN", "program": "our DFT code", "energy_above_hull_meV_per_atom": 0, "magnetic_order": "none"}, "notes_on_the_results": {"notes": ["Charges from +3 to −1 were calculated, in a supercell of 96 atoms whose images lie 11.3 Å apart. There, at one mean-value k-point, away from Γ, VASP relaxed 16 defect structures with PBEsol, and then, with r²SCAN, the best at each charge that the defect held. A relaxation stops, often at its first step in the second functional, once it is predicted to gain under 4 meV more in the first or 8 meV in the second, and that gain is counted. One that runs out of steps may have up to 50 meV left. The size correction (after Kumagai and Oba) uses a static permittivity of 15 to 21 by axis. Of two sites it is on the one that is lowest at a charge of −1, by 0.16 eV in PBEsol. Its other charges were started only there, and on another site its levels may differ.", "Aligned by the mean electrostatic potential, HSE06's valence-band top lies 0.74 eV below r²SCAN's, and its conduction-band bottom 0.31 eV above r²SCAN's, whose gap is 4.25 eV with the supercell's settings. These values leave out spin–orbit coupling, which hardly changes the ground state's gap. Unless it is said below, a deep level stays put while those edges move, so its depth changes by that edge's shift.", "The formation energies and levels are from single points in our DFT code with r²SCAN, at the same k-point, on the structures that VASP relaxed: the perfect cell's and the defect's at charges of +3, +2, +1, 0 and −1. The elements' energies are our DFT code's too, as the chemical potentials are. The structures, the spins, the orbitals that decide which states count and the relaxation that follows a capture are VASP's. So are r²SCAN's own gap and band edges above.", "At a charge of −1, it has 2 Ta at 1.94 to 2.03 Å and 1 In at 2.09 Å, where O had 2 Ta at 1.99 to 2.13 Å and 1 In at 2.13 Å. At a charge of 0, with one unpaired electron and 70% of the atoms' spin on one N, it has 2 Ta at 2.06 to 2.15 Å and 1 In at 2.12 Å, where O had 2 Ta at 1.99 to 2.13 Å and 1 In at 2.13 Å. At a charge of +2, with one unpaired electron and 62% of the atoms' spin on one N, it has 1 O at 1.37 Å and 1 In at 2.17 Å, where O had 2 Ta at 1.99 to 2.13 Å and 1 In at 2.13 Å, and lies 0.8 Å off the site, and one O atom has moved 1.0 Å towards the defect's site. At a charge of +3, with two unpaired electrons and 82% of the atoms' spin on one N and one O, it has 1 O at 1.28 Å and 1 In at 2.32 Å, where O had 2 Ta at 1.99 to 2.13 Å and 1 In at 2.13 Å, and lies 0.8 Å off the site, and one O atom has moved 1.0 Å towards the defect's site.", "Where a closed shell's last filled and first empty orbitals lay close in energy and were at least partly localised, our DFT code relaxed it in r²SCAN both without spin and as a triplet. For the charge of +3, where they lay 0.95 eV apart, the triplet was then relaxed in VASP too, and there it lies 0.40 eV lower than the closed shell, and so takes its place. No state with opposed spins and no net moment was sought.", "At a charge of 0 the defect can capture an electron from the conduction-band bottom, which frees 3.05 eV. The energy that the atoms then give to phonons is too sensitive to the small forces that were left on the initial structure, so it isn't given, and nor is what follows from it. Any error in HSE06's gap passes into these energies.", "The closed shell at a charge of +1 came out unstable beside a stable open one, from whose structure it wasn't started. So a lower form or spin of it may have been missed, and its energy and levels aren't settled.", "These numbers aren't settled, and are only for information. With the Fermi level at the valence-band top, the formation energy came out at 1.58 eV at a charge of +1.", "N₂ and O₂ are taken as no richer than at 1000 K and 1 bar, and all else is at 0 K. With the Fermi level near enough to the valence-band top, or less than 0.34 eV below the conduction-band bottom, its energy is below zero, so it would form until it had pushed the Fermi level back.", "Its structure at a charge of +1 isn't described here, and may differ by bonds that are broken or made. No charge more positive than +3 was calculated, though it may reach one, so a level may be missing, and the formation energy too high. Each charge's spin was chosen in PBEsol, unless a triplet was run as above, and at a k-point that splits degenerate levels, so a higher one may be the true one. Only the nearest neighbours are listed, so longer bonds may be left out. In such a compound of Ta, HSE06's gap may be too wide as well as too narrow, and the levels' depths err with it. The edges' error also passes into the formation energies of charged states, and of those with a shallow or localised carrier.", "With two or more holes, this defect may have a lower structure than the search found, since the atoms around it can then bond or move in more ways than were tried. So the values that this is likeliest to change aren't given, and the others are for the structures that were found."]}, "run_times": {"this_property": ["Our DFT code, r²SCAN single point, 7 runs: from 6 s (12 atoms, 72 k-points) to 90 s (96 atoms, 1 k-point, spin-polarised) on 4 vCPUs, summing to 6.3 min.", "Our DFT code, HSE06 single point with band energies (12 atoms, 36 k-points, bands at 8 k-points): 49 s on 16 vCPUs (AMD EPYC).", "Our DFT code, r²SCAN single point with band energies (12 atoms, 128 k-points, bands at 4 k-points): 11 s on 4 vCPUs (AMD EPYC).", "Our DFT code, r²SCAN DFPT Γ-point phonons, permittivity and Born charges with their ground state (12 atoms, 72 k-points, further k-points of its own for the field's response): 18 s on 16 vCPUs (AMD EPYC).", "pydefect, finite-size charge corrections, 21 runs: 2 to 4 s each on 4 vCPUs, summing to 51 s.", "Our DFT code, r²SCAN relaxation of a supercell's atoms, to compare its spins, 2 runs (96 atoms, 1 k-point): 5.5 min (3 steps) and 19 min (spin-polarised, 5 steps) on 4 vCPUs (Intel Xeon).", "Its runs, timed or not, include those on the perfect crystal, and any on an element, but not those behind its hull of competing phases."]}}